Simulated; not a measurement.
{"formula": "Mn3Pt", "space_group": "Pmmn", "property": "relaxed structure and formation energy", "method": {"name": "r²SCAN", "program": "dft", "known_error": "On magnetic metals in our tests, it missed measured formation enthalpies by 0.08 eV per atom and volumes by 2% on average. Its competing phases and elements may have used any of our builds. Put on one zero, their energies agreed within 0.13 meV per atom in nine of ten, but about one magnetic run in fifty ended in another state."}, "notes": ["A learned potential took the relaxation's first steps, and DFT finished it. No distortion of lower symmetry was looked for, except any that an order of spins or orbitals brings, so the crystal may be unstable against one.", "The values with spin–orbit coupling rest on a further run, with no atom moved and the spins started along c. All the others leave it out.", "The hull is built from a list of measured and predicted phases of these elements, in the same method. Most of those were relaxed by a learned potential and then loosely by DFT, which in a few left the potential's cell as it was.", "In our tests the cohesive energies of 22 transition metals missed by 0.4 eV per atom on average, and a compound carries its elements' errors in proportion.", "The states at the Fermi level are averaged over about 0.1 eV.", "A label such as Mn1 counts that element's sites, in the structure's order.", "The formation energy is relative to antiferromagnetic δ-Mn (lower in r²SCAN than its usual form) and fcc Pt.", "r²SCAN can give a metal moments that are too large, or that the real one lacks, and can choose the wrong order.", "r²SCAN's large moments on Mn made several metals' volumes over 5% too large in our tests."], "caution": "Some of these results are doubtful; see the notes after them.", "structure": {"origin_choice": 2, "cell": {"a": 3.805, "b": 7.62, "c": 4.027}, "sites": [["Mn", "2a", 0.25, 0.25, 0.2276], ["Mn", "4e", 0.25, 0.5012, 0.7369], ["Pt", "2b", 0.25, 0.75, 0.2546]], "relaxed_in": "r²SCAN", "before_relaxation": {"source": "a calculated one from the Alexandria database", "space_group": "Pmmn", "origin_choice": 2, "cell": {"a": 4.396, "b": 5.37, "c": 4.672}, "sites": [["Mn", "2a", 0.25, 0.25, 0.1702], ["Mn", "4e", 0.25, 0.5003, 0.6812], ["Pt", "2b", 0.25, 0.75, 0.183]]}}, "values": {"formation_energy_eV_per_atom": -0.49, "energy_above_hull_meV_per_atom": 0, "cohesive_energy_eV_per_atom": 4.33, "band_gap_eV": 0.0, "states_at_fermi_level_per_eV_per_atom": 0.31, "unenhanced_sommerfeld_coefficient_mJ_per_K2_per_mol_of_atoms": 0.72, "density_g_per_cm3": 10.24, "volume_Å3_per_atom": 14.59, "magnetic_order": "antiferromagnetic", "kind_of_order_is_decided_in_this_method": true, "net_moment_μB_per_formula_unit": 0.0, "formation_energy_with_spin_orbit_eV_per_atom": -0.483, "band_gap_with_spin_orbit_eV": 0.0, "states_at_fermi_level_with_spin_orbit_per_eV_per_atom": 0.32, "dimensions_of_bonding": 3, "is_polar": false, "nearest_neighbours_Å": {"Mn–Mn": 2.69, "Mn–Pt": 2.7}, "neighbours": {"Mn1": "8 Mn (4 at 2.69, 2 at 2.75 and 2 at 2.81 Å) and 4 Pt (2 at 2.72 and 2 at 2.82 Å) [cuboctahedron]", "Mn2": "8 Mn at 2.69 to 2.85 Å and 4 Pt (2 at 2.70, 1 at 2.71 and 1 at 2.82 Å) [cuboctahedron]", "Pt": "12 Mn at 2.70 to 2.82 Å [cuboctahedron]"}, "shortest_distances_of_other_pairs_Å": {"Pt–Pt": 3.8}, "lowest_mixture_of_other_formulas": [{"formula": "MnPt", "space_group": "P4/mmm", "share_of_atoms": 0.5, "formation_energy_eV_per_atom": -0.76, "structure_is_from": "the Materials Project"}, {"formula": "Mn", "share_of_atoms": 0.5}], "energy_above_that_mixture_meV_per_atom": -110}, "measured": ["Measured on Mn3Pt (cubic L1_2, Pm-3m): band gap 0 eV (metallic, no gap).", "Measured on Mn3Pt (Pm-3m): volume 14.08 Å³/atom (diffraction)."], "notes_on_the_results": {"notes": ["The crystal's relaxation moved far from the starting structure.", "Another structure of this formula, one built by analogy with a form of Ni₃Pt, in space group I4/mmm, lies 11 meV per atom above the crystal.", "Another structure of this formula, one from the Materials Project in space group P-4m2, lies 22 meV per atom above the crystal."]}, "run_times": {"relaxation_and_ground_state": ["The learned potential PET-OMat, first guess at the structure, which DFT may not use (8 atoms): 10 s on 4 vCPUs (AMD EPYC).", "r²SCAN single point, 28 runs (spin-polarised): from 11 s (8 atoms, 96 k-points) to 27 s (8 atoms, 240 k-points, light settings) on 4 vCPUs (AMD EPYC), summing to 8.8 min.", "r²SCAN single point, 18 runs (spin-polarised): from 8 s (16 atoms, 160 k-points, light settings) to 34 s (16 atoms, 128 k-points, light settings) on 16 vCPUs (AMD EPYC), summing to 4.4 min.", "r²SCAN relaxation, 18 runs (spin-polarised): from 9 s (8 atoms, 336 k-points, 6 steps) to 65 s (16 atoms, 200 k-points, 11 steps) on 16 vCPUs (AMD EPYC), summing to 9.5 min.", "r²SCAN single point with band energies (16 atoms, 336 k-points, bands at 166 k-points, spin-polarised): 39 s on 16 vCPUs (AMD EPYC).", "r²SCAN single point with density of states (16 atoms, 108 k-points, 864-point k-mesh for the density of states, spin-polarised): 22 s on 16 vCPUs (AMD EPYC).", "r²SCAN+SOC single point with density of states (16 atoms, 108 k-points, 864-point k-mesh for the density of states): 79 s on 16 vCPUs (AMD EPYC).", "Together these used 4.9 vCPU-hours."]}}